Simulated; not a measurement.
{"formula": "Mn6RuPt", "space_group": "P4/mmm", "property": "Mössbauer parameters", "of": {"nucleus": "99Ru"}, "method": {"name": "r²SCAN", "program": "dft", "known_error": "In our tests its isomer shifts missed 11 measured ones by 0.06 mm/s on average, of a range of 1.9."}, "notes": ["The parameters are for atoms at rest. Velocities are for the γ ray of 89.4 keV. The coupling is eQVzz, for the excited level's tabulated quadrupole moment Q of +231 mb (Stone, IAEA, INDC(NDS)-0833, 2021).", "The hyperfine field rests on the calculated magnetic order, leaves out its orbital and dipolar parts, which can be as large, and isn't given as a value. In our tests on two oxides, with parallel spins, it was 0.9 and 2.9 times the measured one.", "The isomer shift is against Ru metal, from the density at the nucleus by a straight line that is fitted to the measured shifts of 11 sites. Four of those are complex ions, which we calculated in salts of our own choice. We haven't compared this nucleus's calculated couplings with measured ones.", "Spin–orbit coupling is left out, which can move the gradients at and beside Pt. In our tests it moved some heavy elements' by next to nothing, and Bi's in Bi₂Se₃ by over half.", "The gradients are those of the magnetic state, whose order, uneven filling of the orbitals or slight distortion can give a site a gradient or an asymmetry that the structure's symmetry forbids.", "The remaining notes are on the crystal's structure and ground state.", "r²SCAN can give a metal moments that are too large, or that the real one lacks, and can choose the wrong order.", "r²SCAN's large moments on Mn made several metals' volumes over 5% too large in our tests."], "caution": "The crystal's structure or ground state is in some doubt; see the notes after the results.", "structure": {"cell": {"a": 3.815, "c": 7.765}, "sites": [["Mn", "1a", 0, 0, 0], ["Mn", "1b", 0, 0, 0.5], ["Mn", "4i", 0, 0.5, 0.2459], ["Ru", "1c", 0.5, 0.5, 0], ["Pt", "1d", 0.5, 0.5, 0.5]], "relaxed_in": "r²SCAN", "starting_structure": "a calculated one from the Alexandria database"}, "values": {"sites": {"Ru": {"isomer_shift_mm_per_s": -0.13, "quadrupole_coupling_mm_per_s": 0.03, "Vzz_1e21_V_per_m2": 0.37, "asymmetry": 0.46, "Vzz_axis": "along c", "contact_hyperfine_field_T": null}}}, "ground_state": {"method": "r²SCAN", "program": "dft", "energy_above_hull_meV_per_atom": 9, "magnetic_order": "ferrimagnetic"}, "notes_on_the_results": {"notes": ["At Ru the calculation gives a contact hyperfine field of −32.0 T, counted as positive along the crystal's net spin moment.", "By Löwdin's projections, Ru's d orbitals hold 7.68 electrons, and dxy + dx²−y² − (dxz + dyz)/2 − dz² is −0.04, with z along the axis of Vzz. These counts move charge from anions to cations, so they compare only between sites with like neighbours, and to about 0.03 electron. A positive imbalance makes Vzz more positive, but uneven p orbitals, which aren't counted, often outweigh it.", "The remaining notes are on the crystal's structure and ground state.", "A non-collinear magnetic order, of which none was calculated, is likely to be lower.", "In its magnetic order, a distortion strains the crystal by up to 1.8%, which is averaged out in the structure that is given."]}, "run_times": {"this_property": ["r²SCAN single point with electric field gradients, 2 runs (8 atoms, spin-polarised): 51 s (1,584 k-points) and 96 s (3,536 k-points) on 16 vCPUs (AMD EPYC).", "r²SCAN single point (8 atoms, 800 k-points, spin-polarised): 35 s on 16 vCPUs (AMD EPYC).", "Together these used 49 vCPU-minutes."]}}